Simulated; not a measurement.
{"formula": "Ag2Mn3(P2O7)2", "space_group": "P-1", "property": "electric field gradients and quadrupole couplings", "method": {"name": "r²SCAN+U (U = 1.7 eV on Mn)", "program": "dft", "known_error": "In our tests on 74 crystals, none a known magnet or with a U, 83 quadrupole couplings lay typically 10% from the measured ones, but small ones can be far off, and in four salts with nearly degenerate d orbitals Fe's Mössbauer splittings were mostly 1.6 to 3 times too large."}, "notes": ["The gradients are for atoms at rest. Vzz is the tensor's principal value of largest size. A coupling is the size of eQVzz/h, for the isotope's tabulated quadrupole moment Q (Stone, IAEA, INDC(NDS)-0833, 2021). A site's number counts its element's sites in the structure's order.", "The gradients are those of the magnetic state, whose order, uneven filling of the orbitals or slight distortion can give a site a gradient or an asymmetry that the structure's symmetry forbids. Where it makes a site's atoms differ, the largest is given. An NQR line leaves out the hyperfine field of that order, which would split it.", "The remaining notes are on the crystal's structure and ground state.", "In our tests on oxides of divalent Mn or Ni, the gap in r²SCAN with a U was mostly too narrow, by up to 1.8 eV.", "r²SCAN+U can choose the wrong magnetic order, or give one to a crystal that really has none."], "caution": "Some of these results are doubtful; see the notes after them.", "structure": {"cell": {"a": 5.401, "b": 6.603, "c": 16.377, "alpha": 80.62, "beta": 81.73, "gamma": 72.74}, "sites": [["Ag", "2i", 0.082, 0.2785, 0.3711], ["Ag", "2i", 0.3876, 0.7396, 0.5227], ["Mn", "2i", 0.2404, 0.0326, 0.1633], ["Mn", "2i", 0.3344, 0.7105, 0.9253], ["Mn", "2i", 0.4833, 0.3736, 0.6937], ["P", "2i", 0.0874, 0.237, 0.583], ["P", "2i", 0.1257, 0.557, 0.1801], ["P", "2i", 0.222, 0.2178, 0.9603], ["P", "2i", 0.3319, 0.9056, 0.7195], ["O", "2i", 0.0188, 0.6762, 0.0938], ["O", "2i", 0.0788, 0.1585, 0.044], ["O", "2i", 0.1096, 0.0532, 0.6626], ["O", "2i", 0.0959, 0.472, 0.7566], ["O", "2i", 0.1741, 0.8578, 0.801], ["O", "2i", 0.1902, 0.1235, 0.5061], ["O", "2i", 0.2026, 0.6492, 0.4108], ["O", "2i", 0.2558, 0.3784, 0.5937], ["O", "2i", 0.2746, 0.6996, 0.2038], ["O", "2i", 0.3107, 0.3445, 0.1581], ["O", "2i", 0.368, 0.3803, 0.964], ["O", "2i", 0.3936, 0.0244, 0.9202], ["O", "2i", 0.4658, 0.7115, 0.6735], ["O", "2i", 0.4772, 0.9684, 0.2742]], "relaxed_in": "r²SCAN+U (U = 1.7 eV on Mn)", "starting_structure": "a measured one from the Crystallography Open Database"}, "values": {"sites": {"Ag1": {"Vzz_1e21_V_per_m2": -5.46, "asymmetry": 0.92}, "Ag2": {"Vzz_1e21_V_per_m2": -4.43, "asymmetry": 0.6}, "Mn1": {"Vzz_1e21_V_per_m2": 2.68, "asymmetry": 0.53, "Vzz_axis": "at 77° to its shortest bond (to O)", "isotope": "55Mn", "quadrupole_coupling_size_MHz": 21.4, "highest_NQR_line_MHz": 6.11}, "Mn2": {"Vzz_1e21_V_per_m2": 5.46, "asymmetry": 0.16, "Vzz_axis": "at 89° to its shortest bond (to O)", "isotope": "55Mn", "quadrupole_coupling_size_MHz": 43.5, "highest_NQR_line_MHz": 13.0}, "Mn3": {"Vzz_1e21_V_per_m2": -0.99, "asymmetry": 0.6, "Vzz_axis": "at 65° to its shortest bond (to O)", "isotope": "55Mn", "quadrupole_coupling_size_MHz": 7.91, "highest_NQR_line_MHz": 2.23}, "P1": {"Vzz_1e21_V_per_m2": 6.5, "asymmetry": 0.15}, "P2": {"Vzz_1e21_V_per_m2": 5.94, "asymmetry": 0.24}, "P3": {"Vzz_1e21_V_per_m2": 6.07, "asymmetry": 0.05}, "P4": {"Vzz_1e21_V_per_m2": 5.97, "asymmetry": 0.09}, "O1": {"Vzz_1e21_V_per_m2": 14.4, "asymmetry": 0.23, "isotope": "17O", "quadrupole_coupling_size_MHz": 8.92, "highest_NQR_line_MHz": 2.65}, "O2": {"Vzz_1e21_V_per_m2": 9.09, "asymmetry": 0.45, "isotope": "17O", "quadrupole_coupling_size_MHz": 5.63, "highest_NQR_line_MHz": 1.63}, "O3": {"Vzz_1e21_V_per_m2": 13.2, "asymmetry": 0.43, "isotope": "17O", "quadrupole_coupling_size_MHz": 8.16, "highest_NQR_line_MHz": 2.36}, "O4": {"Vzz_1e21_V_per_m2": 8.71, "asymmetry": 0.59, "isotope": "17O", "quadrupole_coupling_size_MHz": 5.39, "highest_NQR_line_MHz": 1.53}, "O5": {"Vzz_1e21_V_per_m2": 9.26, "asymmetry": 0.46, "isotope": "17O", "quadrupole_coupling_size_MHz": 5.73, "highest_NQR_line_MHz": 1.66}, "O6": {"Vzz_1e21_V_per_m2": 8.12, "asymmetry": 0.57, "isotope": "17O", "quadrupole_coupling_size_MHz": 5.03, "highest_NQR_line_MHz": 1.43}, "O7": {"Vzz_1e21_V_per_m2": 8.38, "asymmetry": 0.27, "isotope": "17O", "quadrupole_coupling_size_MHz": 5.18, "highest_NQR_line_MHz": 1.53}, "O8": {"Vzz_1e21_V_per_m2": 8.71, "asymmetry": 0.19, "isotope": "17O", "quadrupole_coupling_size_MHz": 5.39, "highest_NQR_line_MHz": 1.61}, "O9": {"Vzz_1e21_V_per_m2": 9.13, "asymmetry": 0.58, "isotope": "17O", "quadrupole_coupling_size_MHz": 5.65, "highest_NQR_line_MHz": 1.6}, "O10": {"Vzz_1e21_V_per_m2": 9.13, "asymmetry": 0.39, "isotope": "17O", "quadrupole_coupling_size_MHz": 5.65, "highest_NQR_line_MHz": 1.65}, "O11": {"Vzz_1e21_V_per_m2": 9.18, "asymmetry": 0.56, "isotope": "17O", "quadrupole_coupling_size_MHz": 5.69, "highest_NQR_line_MHz": 1.62}, "O12": {"Vzz_1e21_V_per_m2": 9.4, "asymmetry": 0.4, "isotope": "17O", "quadrupole_coupling_size_MHz": 5.82, "highest_NQR_line_MHz": 1.69}, "O13": {"Vzz_1e21_V_per_m2": 8.53, "asymmetry": 0.03, "isotope": "17O", "quadrupole_coupling_size_MHz": 5.28, "highest_NQR_line_MHz": 1.58}, "O14": {"Vzz_1e21_V_per_m2": 8.93, "asymmetry": 0.33, "isotope": "17O", "quadrupole_coupling_size_MHz": 5.53, "highest_NQR_line_MHz": 1.62}}}, "ground_state": {"method": "r²SCAN+U", "program": "dft", "energy_above_hull_meV_per_atom": 0, "magnetic_order": "antiferromagnetic"}, "notes_on_the_results": {"notes": ["By Löwdin's projections, Mn1's d orbitals hold 5.19 electrons, and dxy + dx²−y² − (dxz + dyz)/2 − dz² is +0.02, with z along the axis of Vzz; Mn2's d orbitals hold 5.19 electrons, and dxy + dx²−y² − (dxz + dyz)/2 − dz² is +0.03, with z along the axis of Vzz; Mn3's d orbitals hold 5.19 electrons, and dxy + dx²−y² − (dxz + dyz)/2 − dz² is −0.01, with z along the axis of Vzz. These counts move charge from anions to cations, so they compare only between sites with like neighbours, and to about 0.03 electron. A positive imbalance makes Vzz more positive, but uneven p orbitals, which aren't counted, often outweigh it.", "Where the asymmetry is near 1, Vzz's sign and axis say little."]}, "run_times": {"this_property": ["r²SCAN+U single point with electric field gradients (92 atoms, 48 k-points, spin-polarised): 12 min on 16 vCPUs (AMD EPYC).", "r²SCAN+U single point (92 atoms, 48 k-points, spin-polarised): 5.2 min on 32 vCPUs (AMD EPYC).", "Together these used 6.0 vCPU-hours."]}}